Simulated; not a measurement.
{"formula": "Ag2BeCl4", "space_group": "I-42m", "property": "orbital make-up of the electronic states", "method": {"name": "r²SCAN+rVV10, with Löwdin's projections of the states", "program": "our DFT code", "known_error": "In our tests on 61 crystals, our DFT code and VASP agreed within 0.05 eV on a centre and 1 point on a share nine times in ten, but another choice of orbitals often changes a share by 10 to 60% of itself, and typically moves a centre by 0.1 eV, or by 0.3 for an early metal's d and 0.7 for a metal's p."}, "notes": ["Our DFT code projects the states on free atoms' orbitals, made orthogonal by Löwdin's method, and our own script averages over energy, so counts and shares are approximate.", "A shell's centre is the mean energy of the middle 80% of its filled states, over all its element's atoms, and its marks are the means around their 10% and 90% points. Its count includes its share of the bonds, so a formally empty shell has one too.", "Energies are from the valence-band top, and states are counted down to −12 eV, or −17 for Cl 3p. A shell may have gaps between its marks, so its centre is a mean and needn't be a level. Weight in a distant band can pull a mark far out, and the centre too.", "The shares of the highest filled and the lowest empty state are means over any states that are degenerate with them. Those within 0.3 eV can differ, since a flatter band nearby can outweigh that state.", "The remaining notes are on the crystal's structure and ground state.", "r²SCAN+rVV10 puts Cu's and Ag's filled d levels too high, so such a compound's gap is typically 1 to 2 eV too narrow, and can close."], "caution": "Some of these results are doubtful; see the notes after them.", "structure": {"cell": {"a": 6.652, "c": 6.597}, "sites": [["Ag", "4c", 0, 0.5, 0], ["Be", "2a", 0, 0, 0], ["Cl", "8i", 0.1784, 0.1784, 0.1735]], "relaxed_in": "r²SCAN+rVV10", "starting_structure": "a calculated one from the Alexandria database"}, "values": {"filled_shells": {"Ag 4d": {"electrons_per_atom": 9.9, "centre_eV": -1.74, "lower_mark_eV": -3.3, "upper_mark_eV": -0.6}, "Cl 3p": {"electrons_per_atom": 5.5, "centre_eV": -2.74, "lower_mark_eV": -4.6, "upper_mark_eV": -0.6}}, "shares_within_0.3_eV_of_the_valence_band_top_percent": {"Cl 3p": 52, "Ag 4d": 47, "the rest": 1}, "shares_within_0.3_eV_of_the_conduction_band_bottom_percent": {"Cl 3p": 8, "Ag 4d": 2, "the rest": 89}, "shares_of_the_highest_filled_state_percent": {"Cl 3p": 51, "Ag 4d": 48, "the rest": 1}, "shares_of_the_lowest_empty_state_percent": {"Cl 3p": 5, "Ag 4d": 3, "the rest": 92}}, "ground_state": {"method": "r²SCAN+rVV10", "program": "our DFT code", "energy_above_hull_meV_per_atom": 37, "magnetic_order": "none"}, "notes_on_the_results": {"notes": ["The rest of the states lies in shells that aren't named, such as most elements' outer s, or in no orbital, as between the atoms. At the conduction-band bottom it is so large that the named shells are a poor description. Most metals' empty p shells aren't projected on, so their neighbours' counts and shares take in part of that weight.", "The remaining notes are on the crystal's structure and ground state.", "The crystal's relaxation moved far from the starting structure.", "The crystal's strongest bonds, judged by their lengths, formed layers before its relaxation, and now form a three-dimensional network."]}, "run_times": {"this_property": ["Our DFT code, r²SCAN+rVV10 single point with density of states (7 atoms, 6×6×6 k-mesh, 12×12×12 k-mesh for the density of states): 17 s on 16 vCPUs (Intel Xeon)."]}}